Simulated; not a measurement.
{"formula": "VP3O9", "space_group": "P2_12_12_1", "property": "refractive index and optical absorption", "method": {"name": "r²SCAN+U by independent particles, moved to HSE06's gap, without excitons, local fields, phonons or spin–orbit coupling", "program": "dft", "known_error": "We have no test on magnets, and in our tests on 54 other crystals with direct gaps over 1.2 eV, it missed the refractive index measured below the gap by 3% on average."}, "notes": ["In a magnet one shift for all transitions is crude, and those within an ion's own shell, which colour many such crystals, are missing.", "The onsets share the error of HSE06's gap. In our tests on seven magnetic oxides of Ti or V, HSE06's gap was 0.9 to 2.2 eV wider than the measured one.", "Coordinates of k are in the reciprocal axes of the conventional cell.", "The remaining notes are on the crystal's structure and ground state.", "In our tests on oxides, the gap in r²SCAN with a U missed measured ones by 0.5 eV on average, and was about as often too wide as too narrow.", "r²SCAN+U can choose the wrong magnetic order, or give one to a crystal that really has none."], "caution": "The crystal's structure or ground state is in some doubt; see the notes after the results.", "structure": {"cell": {"a": 8.438, "b": 8.48, "c": 8.566}, "sites": [["V", "4a", 0.1315, 0.1421, 0.1499], ["P", "4a", 0.0325, 0.6793, 0.6896], ["P", "4a", 0.1832, 0.5121, 0.1899], ["P", "4a", 0.2013, 0.1945, 0.5504], ["O", "4a", 0.0422, 0.2244, 0.6461], ["O", "4a", 0.0947, 0.1232, 0.9164], ["O", "4a", 0.1021, 0.3725, 0.1193], ["O", "4a", 0.1012, 0.5922, 0.3227], ["O", "4a", 0.135, 0.8119, 0.6366], ["O", "4a", 0.1429, 0.5346, 0.7444], ["O", "4a", 0.1544, 0.1635, 0.3864], ["O", "4a", 0.1927, 0.917, 0.1347], ["O", "4a", 0.2185, 0.6348, 0.054]], "relaxed_in": "r²SCAN+U (U = 1 eV on V)", "starting_structure": "a calculated one from the Materials Project"}, "values": {"refractive_index_at_long_wavelengths": 1.66, "electronic_permittivity": 2.75, "refractive_index_at_589_nm": 1.68, "refractive_index_at_589_nm_by_polarisation": {"along a": 1.67, "along b": 1.69, "along c": 1.66}, "birefringence_at_long_wavelengths": 0.027, "birefringence_at_589_nm": 0.031, "abbe_number": 53, "onset_of_direct_absorption_at_1_per_μm_eV": 3.54, "onset_above_band_gap_eV": 0.13, "onset_of_direct_absorption_at_10_per_μm_eV": 5.61, "direct_absorption_at_589_nm_per_μm": 0, "efficiency_of_an_ideal_solar_cell_0.5_μm_thick_by_direct_absorption_percent": 0.9}, "ground_state": {"method": "r²SCAN+U", "program": "dft", "energy_above_hull_meV_per_atom": 9, "magnetic_order": "ferromagnetic", "kind_of_order_is_decided_in_this_method": false}, "notes_on_the_results": {"notes": ["Every transition is moved up by 1.71 eV, which makes the least direct gap 3.43 eV, as in HSE06. That is also its band gap, to within 0.02 eV.", "The transition across r²SCAN+U's least direct gap, at a point near k = (0, 0, 0.17), is forbidden or nearly so: its Kane energy 2|p|²/m is under 0.01 eV. No transition at that point up to 3.0 eV higher has a mean Kane energy of 1 eV.", "The polarisations' onsets lie close together: their spread, from where one reaches 1 per μm to where all do, is 0.05 eV.", "Up to 10 eV, the mean ε₂, smoothed by 0.1 eV, has peaks of 0.15 at 3.7 eV, 0.63 at 5.8 eV and 1.6 at 8.6 eV.", "The remaining notes are on the crystal's structure and ground state.", "The crystal lies 9 meV per atom above another structure of this formula, a measured one (COD 1530419) in space group Cc.", "The magnetic order is undecided, since the lowest states are too close to rank with confidence.", "The gap depends on the order: in r²SCAN+U and on the same k-points, another state, with opposed spins and no net moment, has a gap that is 0.09 eV wider."]}, "run_times": {"this_property": ["HSE06 single point with band energies (52 atoms, 3×3×3 k-mesh, bands at 8 k-points, spin-polarised): 4.2 min on 32 vCPUs (Intel Xeon).", "r²SCAN+U single point with independent-particle optics (52 atoms, 72 k-points, 36-point k-mesh for the optics, 327 bands, k·p interpolation between the k-points, spin-polarised): 4.7 min on 16 vCPUs (Intel Xeon).", "r²SCAN+U single point with independent-particle optics (52 atoms, 72 k-points, 1 k-point for the optics, 90 empty bands, spin-polarised): 5.5 min on 16 vCPUs (Intel Xeon).", "Together these used 5.0 vCPU-hours."]}}